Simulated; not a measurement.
{"formula": "Sc6NiSb2", "space_group": "P-62m", "property": "electric field gradients and quadrupole couplings", "method": {"name": "r²SCAN", "program": "our DFT code", "known_error": "In our tests on 74 crystals, none a known magnet or with a U, 83 quadrupole couplings lay typically 10% from the measured ones, but small ones can be far off, and in four salts with nearly degenerate d orbitals Fe's Mössbauer splittings were mostly 1.6 to 3 times too large."}, "notes": ["The gradients are for atoms at rest. Vzz is the tensor's principal value of largest size. A coupling is the size of eQVzz/h, for the isotope's tabulated quadrupole moment Q (Stone, IAEA, INDC(NDS)-0833, 2021). A site's number counts its element's sites in the structure's order.", "Spin–orbit coupling is left out, which can move the gradients at and beside Sb. In our tests it moved some heavy elements' by next to nothing, and Bi's in Bi₂Se₃ by over half.", "The gradient at Ni is less sure than the known error says. In our repeats of gradients over 0.3 × 10²¹ V/m² that passed our other checks, our DFT code's and VASP's sizes differed by over a quarter at 17 of 48 sites of Ni and 12 of 44 of Ir, against 4% of all others.", "The gradients are those of the magnetic state, whose order, uneven filling of the orbitals or slight distortion can give a site a gradient or an asymmetry that the structure's symmetry forbids. Where it makes a site's atoms differ, the largest is given. An NQR line leaves out the hyperfine field of that order, which would split it.", "The remaining notes are on the crystal's structure and ground state.", "r²SCAN can give a metal moments that are too large, or that the real one lacks, and can choose the wrong order."], "caution": "Some of these results are doubtful; see the notes after them.", "values": {"sites": {"Sc1": {"Vzz_1e21_V_per_m2": -1.68, "asymmetry": 0.64, "isotope": "45Sc", "quadrupole_coupling_size_MHz": 8.94, "highest_NQR_line_MHz": 1.83}, "Sc2": {"Vzz_1e21_V_per_m2": 1.57, "asymmetry": 0.21, "isotope": "45Sc", "quadrupole_coupling_size_MHz": 8.37, "highest_NQR_line_MHz": 1.79}, "Ni": {"Vzz_1e21_V_per_m2": 5.18, "asymmetry": 0.0, "isotope": "61Ni", "quadrupole_coupling_size_MHz": 20.3, "highest_NQR_line_MHz": 10.1}, "Sb": {"Vzz_1e21_V_per_m2": -1.78, "asymmetry": 0.0, "Vzz_axis": "along c", "isotope": "121Sb", "quadrupole_coupling_size_MHz": 23.4, "highest_NQR_line_MHz": 7.01}}}, "structure": {"cell": {"a": 7.696, "c": 3.855}, "sites": [["Sc", "3f", 0.3977, 0, 0], ["Sc", "3g", 0.7641, 0, 0.5], ["Ni", "1a", 0, 0, 0], ["Sb", "2d", "1/3", "2/3", 0.5]], "relaxed_in": "r²SCAN", "starting_structure": "a calculated one from the Open Quantum Materials Database"}, "ground_state": {"method": "r²SCAN", "program": "our DFT code", "energy_above_hull_meV_per_atom": 9, "magnetic_order": "ferromagnetic"}, "notes_on_the_results": {"notes": ["By Löwdin's projections, Sb's p orbital along the axis of Vzz holds 1.37 electrons, and the two across it 1.38 each on average. These counts move charge from anions to cations, so they compare only between sites with like neighbours, and to about 0.03 electron. In our tests an imbalance of under 0.2 electron followed the gradient poorly.", "At Sc1, Sc2 and Ni, a coarser mesh of k-points may change the gradient by up to a quarter, or by 0.04 × 10²¹ V/m² where it is small."]}, "run_times": {"this_property": ["Our DFT code, r²SCAN single point with electric field gradients, 2 runs (9 atoms, spin-polarised): 55 s (1,377 k-points) and 97 s (2,541 k-points) on 16 vCPUs (AMD EPYC).", "Our DFT code, r²SCAN single point (9 atoms, 624 k-points, spin-polarised): 2.6 min on 4 vCPUs (AMD EPYC).", "Together these used 51 vCPU-minutes."]}}